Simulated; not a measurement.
{"formula": "Sc12Co5Bi", "space_group": "Immm", "property": "Bader charges", "method": {"name": "r²SCAN, with Bader's analysis of the density", "program": "our DFT code", "known_error": "In our tests on over 100 crystals, our DFT code's and VASP's mean charges of an element differed by 0.01 e in the median, and by about 0.3 e at most, in perchlorates, where our DFT code's match a calculation with all the electrons."}, "notes": ["Sites are numbered by element in the order of the structure's list, and are given only where an element's atoms differ by 0.05 e or more.", "A Bader charge is not an oxidation state: in a salt it's usually smaller, and in an alloy it also counts how the atoms share the space.", "Our own script averages the atoms' charges, and gives any maximum of the density on a bond between two like atoms of a non-metal or metalloid to those atoms.", "Electrons between the atoms, as in an electride, count as an atom's unless the density has a maximum there.", "The values leave out spin–orbit coupling.", "The remaining notes are on the crystal's structure and ground state.", "r²SCAN can give a metal moments that are too large, or that the real one lacks, and can choose the wrong order."], "caution": "Some of these results are doubtful; see the notes after them.", "structure": {"cell": {"a": 8.789, "b": 8.761, "c": 9.205}, "sites": [["Sc", "8l", 0, 0.305, 0.3112], ["Sc", "8m", 0.202, 0, 0.2171], ["Sc", "8n", 0.1823, 0.2776, 0], ["Co", "2a", 0, 0, 0], ["Co", "4e", 0.3689, 0, 0], ["Co", "4j", 0.5, 0, 0.384], ["Bi", "2c", 0.5, 0.5, 0]], "relaxed_in": "r²SCAN", "starting_structure": "a calculated one from the Open Quantum Materials Database"}, "values": {"mean_charges_e": {"Sc": null, "Co": -2.26, "Bi": -2.06}, "charges_of_unlike_sites_e": {"Co1": -2.7, "Co2": -2.14, "Co3": -2.16}, "mean_basin_volumes_Å3": {"Sc": 14.1, "Co": 26.4, "Bi": 41.8}, "electrons_outside_the_atoms_per_formula_unit": null}, "ground_state": {"method": "r²SCAN", "program": "our DFT code", "energy_above_hull_meV_per_atom": 0, "magnetic_order": "antiferromagnetic", "kind_of_order_is_decided_in_this_method": false}, "notes_on_the_results": {"notes": ["The density has maxima away from the nuclei, whose 1.26 electrons per formula unit belong to no atom.", "Some are so faint that a small change of the density could remove them. Sc has +1.22 e with them and about +1.11 without, so its charge is not settled.", "The basins leave out 3% of the cell, where the density is under 0.001 electrons per bohr³ or belongs to no atom.", "The remaining notes are on the crystal's structure and ground state.", "The magnetic order is undecided, since the lowest states are too close to rank with confidence."]}, "run_times": {"this_property": ["Our DFT code, r²SCAN single point with Bader charges (36 atoms, 128 k-points, spin-polarised): 5.8 min on 16 vCPUs (AMD EPYC)."]}}